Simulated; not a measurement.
{"formula": "FeSe2", "space_group": "Pnnm", "property": "relaxed structure and ground state", "method": {"name": "revPBE+D3", "program": "dft", "in_general": "The crystal is relaxed with density functional theory in a plane-wave PAW code, using revPBE+D3, with spin. That is revPBE, a GGA functional, with the D3(BJ) correction for dispersion forces. DFT starts from a learned potential's guess (PET-MAD or PET-OMat) where that lies near the starting structure, and from the starting structure too where the guess goes far. A few collinear magnetic orders are tried wherever a moment survives, and the relaxation keeps the starting symmetry unless such an order lowers it. All this is at 0 K, for perfectly ordered crystals, without zero-point energy, spin–orbit coupling or a Hubbard U."}, "structure": {"cell": {"a": 4.719, "b": 5.694, "c": 3.54}, "sites": [["Fe", "2a", 0, 0, 0], ["Se", "4g", 0.2163, 0.3675, 0]], "relaxed_in": "revPBE+D3", "starting_structure": "a measured one from the Crystallography Open Database", "before_relaxation": {"space_group": "Pnnm", "cell": {"a": 4.788, "b": 5.778, "c": 3.582}, "sites": [["Fe", "2a", 0, 0, 0], ["Se", "4g", 0.2148, 0.3692, 0]]}}, "values": {"volume_Å3_per_atom": 15.86, "density_g_per_cm3": 7.46, "formation_energy_eV_per_atom": -0.478, "band_gap_eV": 0.41, "least_direct_gap_eV": 0.97, "magnetic_order": "none"}, "measured": ["Measured at 198 K: a = 4.788 Å, b = 5.778 Å and c = 3.582 Å (Lavina et al., Crystals, 2018; COD 9017436). The relaxed volume is 4.0% smaller. In the measured cell, the relaxed fractional coordinates put every atom within 0.02 Å of its measured place."], "notes_on_the_results": {"notes": ["Relaxed FeSe₂: space group Pnnm, 6 atoms in the primitive cell, 15.86 Å³ per atom, 7.46 g/cm³", "Neighbours: Fe has 6 Se (2 at 2.33 and 4 at 2.34 Å) [FeSe₆ octahedron, angles 82 to 98°]. Se has 3 Fe (1 at 2.33 and 2 at 2.34 Å) and 1 Se at 2.54 Å. The shortest Fe–Fe distance is 3.54 Å.", "Formation energy: −0.478 eV per atom, from ferromagnetic bcc Fe (space group Im-3m) and trigonal Se (space group P3_121).", "Magnetism: no moments. No lower state came from starting with parallel or opposed spins.", "Band gap (revPBE+D3): 0.41 eV, indirect, from a point near k = (0.36, 0, 0) to the zone-boundary point k = (0, 0.5, 0.5). The least direct gap is 0.97 eV, at a point near k = (0, 0.43, 0.36). Here k is in the reciprocal axes of the conventional cell."]}, "run_times": {"this_calculation": ["revPBE+D3 single point, 13 runs: from 4 s (6 atoms, 120 k-points, light settings) to 2.6 min (12 atoms, 189 k-points, spin-polarised, light settings) on 4 vCPUs, summing to 11 min.", "revPBE+D3 relaxation (6 atoms, 200 k-points, 5 steps): 27 s on 4 vCPUs (Intel Xeon).", "revPBE+D3 single point with band energies, 4 runs (6 atoms, 240 k-points): from 4 s (bands at 15 k-points) to 20 s (bands at 248 k-points) on 4 vCPUs, summing to 44 s.", "s-dftd3, D3 dispersion energies at several volumes (6 atoms): 1 s on 4 vCPUs (AMD EPYC).", "Together these used 48 vCPU-minutes."]}}